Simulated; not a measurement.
{"formula": "Pd15AgSn4", "space_group": "P4/mmm", "property": "orbital make-up of the electronic states", "method": {"name": "r²SCAN, with Löwdin's projections of the states", "program": "our DFT code", "known_error": "In our tests on 61 crystals, our DFT code and VASP agreed within 0.05 eV on a centre and 1 point on a share nine times in ten, but another choice of orbitals often changes a share by 10 to 60% of itself, and typically moves a centre by 0.1 eV, or by 0.3 for an early metal's d and 0.7 for a metal's p."}, "notes": ["Our DFT code projects the states on free atoms' orbitals, made orthogonal by Löwdin's method, and our own script averages over energy, so counts and shares are approximate.", "A shell's centre is the mean energy of the middle 80% of its filled states, over all its element's atoms, and its marks are the means around their 10% and 90% points. Its count includes its share of the bonds, so a formally empty shell has one too.", "Energies are from the Fermi level, and states are counted down to −12 eV, or −17 for Sn 5s and Sn 5p. A shell may have gaps between its marks, so its centre is a mean and needn't be a level. Weight in a distant band can pull a mark far out, and the centre too.", "Densities of states are of both spins, and are converged to about 5%, except beside narrow peaks and in dips. Those at the Fermi level are averaged over about 0.1 eV, so beside a steep edge they take in its tail.", "The rest of the states lies in shells that aren't named, such as most elements' outer s, or in no orbital, as between the atoms. Most metals' empty p shells aren't projected on, so their neighbours' counts and shares take in part of that weight.", "These states are calculated without spin–orbit coupling, which would split Sn 5p."], "structure": {"cell": {"a": 4.005, "c": 19.849}, "sites": [["Pd", "1a", 0, 0, 0], ["Pd", "2e", 0, 0.5, 0.5], ["Pd", "2g", 0, 0, 0.1998], ["Pd", "2g", 0, 0, 0.3995], ["Pd", "4i", 0, 0.5, 0.0998], ["Pd", "4i", 0, 0.5, 0.2988], ["Ag", "1c", 0.5, 0.5, 0], ["Sn", "2h", 0.5, 0.5, 0.1963], ["Sn", "2h", 0.5, 0.5, 0.399]], "relaxed_in": "r²SCAN", "starting_structure": "a calculated one from the Alexandria database"}, "values": {"filled_shells": {"Pd 4d": {"electrons_per_atom": 9.4, "centre_eV": -2.61, "lower_mark_eV": -4.6, "upper_mark_eV": -0.8}, "Ag 4d": {"electrons_per_atom": 9.8, "centre_eV": -4.25, "lower_mark_eV": -5.2, "upper_mark_eV": -2.0}, "Sn 5s": {"electrons_per_atom": 1.4, "centre_eV": -7.66, "lower_mark_eV": -9.5, "upper_mark_eV": -0.9}, "Sn 5p": {"electrons_per_atom": 2.4, "centre_eV": -4.24, "lower_mark_eV": -5.8, "upper_mark_eV": -1.5}}, "states_at_the_fermi_level_per_eV_per_atom": 0.59, "mean_states_per_eV_per_atom_in_ranges_from_the_fermi_level": {"−1.5 to 0 eV": 1.31, "−0.3 to 0 eV": 0.83, "0 to 0.3 eV": 0.37, "0 to 1.5 eV": 0.31}, "shares_at_the_fermi_level_percent": {"Pd 4d": 75, "Sn 5p": 7, "Sn 5s": 4, "Ag 4d": 2, "the rest": 13}, "states_at_the_fermi_level_per_eV_per_atom_of_its_element": {"Pd 4d": 0.59, "Ag 4d": 0.2, "Sn 5s": 0.11, "Sn 5p": 0.2}}, "ground_state": {"method": "r²SCAN", "program": "our DFT code", "energy_above_hull_meV_per_atom": 19, "magnetic_order": "none"}, "notes_on_the_results": {"notes": ["Within 1.5 eV of the Fermi level the density of states, per eV and atom and averaged over about 0.1 eV, is highest (2.13) at −1.30 eV. Within 1.5 eV of the Fermi level it is lowest (0.17) at +0.55 eV."]}, "run_times": {"this_property": ["Our DFT code, r²SCAN single point with density of states (20 atoms, 243 k-points, 1,024-point k-mesh for the density of states): 40 s on 16 vCPUs (AMD EPYC)."]}}